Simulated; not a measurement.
{"formula": "HgMnSe2", "space_group": "P3m1", "property": "magnetic ground state among collinear orders", "method": {"name": "r²SCAN+rVV10", "program": "dft", "known_error": "On insulators without a U in our tests, it told rightly whether a magnet has a net moment or is an antiferromagnet in 124 of 135, missed measured ordered moments by 0.4 μB on average, and gave an order to 9 of 22 that really have none. Its competing phases and elements may have used any of our builds. Put on one zero, their energies agreed within 0.13 meV per atom in nine of ten, but about one magnetic run in fifty ended in another state."}, "notes": ["The moments are spins alone, and a site's is that within a sphere whose radius is about 0.4 of its atom's shortest bond.", "A label such as Se1 counts that element's sites, in the structure's order.", "The values with spin–orbit coupling rest on a further run, with no atom moved and the spins started along c. All the others leave it out."], "caution": "Some of these results are doubtful; see the notes after them.", "values": {"magnetic_order": "antiferromagnetic", "kind_of_order_is_decided_in_this_method": true, "net_moment_μB_per_formula_unit": 0.0, "site_moments_μB": {"Mn": [3.27, -3.27], "Se1": [0.12, -0.12], "Se2": [0.13, -0.13]}, "with_spin_orbit": {"sizes_of_spin_moments_μB": {"Mn": 3.28}}, "without_it_on_the_same_k_points": {"sizes_of_spin_moments_μB": {"Mn": 3.28}}, "list_of_orders": [{"order": "the ground state's order (spins opposed in none of the Mn–Mn pairs at 3.51 Å and all at 8.92 Å)", "energy_meV_per_magnetic_atom": -4.4}, {"order": "spins opposed in none of the Mn–Mn pairs at 3.51 Å and half at 8.92 Å", "energy_meV_per_magnetic_atom": -2.1}, {"order": "parallel spins", "energy_meV_per_magnetic_atom": 0}, {"order": "spins opposed in 1/3 of the Mn–Mn pairs at 3.51 Å and none at 8.92 Å", "energy_meV_per_magnetic_atom": 14.2}]}, "structure": {"cell": {"a": 3.523, "c": 8.876}, "sites": [["Hg", "1a", 0, 0, 0], ["Mn", "1b", "1/3", "2/3", 0.4792], ["Se", "1a", 0, 0, 0.6381], ["Se", "1c", "2/3", "1/3", 0.3203]], "relaxed_in": "r²SCAN+rVV10", "starting_structure": "a calculated one from the Alexandria database"}, "ground_state": {"method": "r²SCAN+rVV10", "program": "dft", "energy_above_hull_meV_per_atom": 110}, "notes_on_the_results": {"notes": ["By their coarse meshes of k-points, the list's energies can be several meV off.", "The crystal's strongest bonds, judged by their lengths, formed layers before its relaxation, and now form a three-dimensional network.", "Another structure of this formula, one built by analogy with a form of ZnMnSe₂, in space group R3m, lies 71 meV per atom below the crystal.", "Spins are parallel out to 7.05 Å, and opposed in all of the Mn–Mn pairs at 8.88 Å and in none at 9.32 Å. The spins form alternating (001) layers, 8.9 Å apart.", "This is the lowest state found from 11 collinear starts. The list's distances and energies, per Mn, are from rougher runs with fewer k-points, on the structure relaxed from parallel spins. With the two compared states relaxed and with the full k-points, this state lies 4.0 meV per Mn below parallel spins. The list leaves out further states, from +15.1 up.", "Calculated moments can open a gap as narrow as this crystal's in one that is really a metal, as r²SCAN's do in TaSe₂, though a real gap may also be wider."]}}